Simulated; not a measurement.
{"formula": "YMgIr2Ga2", "space_group": "P-3m1", "property": "optical response and colour of a metal", "method": {"name": "r²SCAN", "program": "dft", "known_error": "In our tests on 21 metals, its reflectance near 633 nm missed the measured one by 4 percentage points in the median, but by 19 to 28 in copper, TiN and AuAl₂, and in an earlier test by 38 in VN."}, "notes": ["The spectrum is that of independent particles, without local fields or spin–orbit coupling. The free electrons' damping isn't calculated, but taken as 0.1 eV. The transitions between bands are smeared by 0.1 eV, and their lifetimes, which would smooth peaks and dips, are left out.", "A reflectance is a flat surface's at normal incidence, and the colour is that of its mirror reflection in daylight. They and ε are means over polarisations. The film is free-standing and has that mean ε, and the sunlight is AM1.5G. The sphere is far smaller than the wavelength, and a value for a range is a mean over photon energy.", "The lowest plasmon is taken as the first energy at which ε₁ rises through zero with an ε₂ under 2, or under 5 if that zero is sharp. The strongest peak of energy loss can lie far higher. Over 8 eV ε₁ often grazes zero, so the plasmon can be many eV wide, and another zero could have counted. Its energy hasn't been tested against measurement."], "values": {"unscreened_plasma_energy_of_free_electrons_eV": 3.82, "least_unscreened_plasma_energy_over_polarisations_eV": 2.01, "polarisation_of_plasmon_and_onset": "across c", "lowest_plasmon_eV": 17.06, "interband_onset_eV": null, "reflectance_percent": {"450 nm": 48, "550 nm": 54, "633 nm": 58, "650 nm": 59}, "permittivity_at_633_nm": {"ε1": -4.5, "ε2": 20}, "interband_ε2": {"0.5 eV": 50, "0.75 eV": 42, "1 eV": 23, "1.25 eV": 26, "1.5 eV": 29, "2 eV": 19, "3 eV": 12, "5 eV": 7.3}, "plasmonic_quality_−ε1/ε2_at_633_nm": 0.22, "colour_CIELAB": {"L*": 79, "a*": 1, "b*": 5, "C*": 5}, "sunlight_absorbed_by_an_opaque_piece_percent": 42, "daylight_through_a_10_nm_film_percent": 26, "width_of_hyperbolic_range_eV": 0.0, "absorption_of_a_small_sphere_in_water_um2_per_um3": {"400 to 700 nm": 18, "700 to 1350 nm": 4.8}, "mean_interband_ε2_from_800_to_2500_nm": 32}, "structure": {"cell": {"a": 4.316, "c": 6.544}, "sites": [["Y", "1a", 0, 0, 0], ["Mg", "1b", 0, 0, 0.5], ["Ir", "2d", "1/3", "2/3", 0.3224], ["Ga", "2d", "1/3", "2/3", 0.7197]], "relaxed_in": "r²SCAN", "starting_structure": "a calculated one from the Alexandria database"}, "ground_state": {"method": "r²SCAN", "program": "dft", "energy_above_hull_meV_per_atom": 18, "magnetic_order": "none"}, "notes_on_the_results": {"notes": ["The free electrons' plasma energy is 3.82 eV (4.5 across c and 2.0 along c). The plasmon is given for light polarised across c, where the crystal conducts best. That polarisation's ε₁ first rises through zero at 2.65 eV, but with an ε₂ of 12 that is too damped to count as a plasmon. The lowest zero that is sharp, or has little loss, is the plasmon at 17.06 eV.", "Up to 8 eV, the mean ε₂ of the transitions between bands has a local peak of 29 at 1.5 eV. For light polarised across c, the ε₂ of the transitions between bands is already over 1 at 0.3 eV, the lowest energy that is looked at, so no onset is given. A clear window, in which it stays under 1 just above the plasmon, is looked for only where the plasmon lies under 5 eV.", "At 633 nm, depending on the polarisation, it reflects 57% across c and 61% along c, a contrast of 4 points.", "The absorption of a small sphere of it in water has no strong, clear peak between 0.5 and 5 eV, but rises to 54 μm² per μm³ by 5 eV. The sphere's plasmon needs ε₁ near −3.5 and a small ε₂.", "From 5.93 eV to 7.44 eV, ε₁ is negative for one polarisation and positive for another, and that is the widest of several such stretches. But to count as hyperbolic it has to be larger in size than ε₂ in both, and no such range is 0.05 eV wide. Within that stretch it comes nearest at 6.45 eV, where ε is −1.1 + 5.0i across c and 1.2 + 5.5i along c."]}, "run_times": {"this_property": ["r²SCAN single point with independent-particle optics (6 atoms, 700 k-points, 88 bands, k·p interpolation between the k-points): 58 s on 4 vCPUs (AMD EPYC)."]}}